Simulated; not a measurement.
{"formula": "K3Na3NiF8", "space_group": "R-3m", "property": "band gap", "method": {"name": "HSE06, without phonons or spin–orbit coupling", "program": "dft", "known_error": "In our tests on 44 magnetic insulators of 3d metals, HSE06 missed the measured gap, mostly an edge of absorption, by 0.7 eV on average, and was usually too wide."}, "notes": ["The least direct gap is taken within one spin.", "Excitations within a partly filled d shell can absorb light far below this gap.", "Coordinates of k are in the reciprocal axes of the conventional cell.", "The remaining notes are on the crystal's structure and ground state.", "r²SCAN+U can choose the wrong magnetic order, or give one to a crystal that really has none."], "caution": "The crystal's structure or ground state is in some doubt; see the notes after the results.", "values": {"band_gap_eV": 6.22, "gap_type": "between opposite spins", "valence_top_at": "zone-boundary point k = (0, 0.5, 1)", "conduction_bottom_at": "Γ", "least_direct_gap_eV": 6.3, "least_direct_gap_at": "Γ", "sizes_of_the_largest_moments_within_atomic_spheres_μB": {"Ni": 1.76}}, "structure": {"cell": {"a": 6.708, "c": 17.841}, "sites": [["K", "9d", 0.5, 0, 0.5], ["Na", "9e", 0.5, 0, 0], ["Ni", "3a", 0, 0, 0], ["F", "6c", 0, 0, 0.2627], ["F", "18h", 0.1463, 0.8537, 0.0631]], "relaxed_in": "r²SCAN+U (U = 2.4 eV on Ni)", "starting_structure": "a calculated one from the Alexandria database"}, "ground_state": {"method": "r²SCAN+U", "program": "dft", "energy_above_hull_meV_per_atom": 50, "band_gap_eV": 5.38, "magnetic_order": "ferromagnetic", "kind_of_order_is_decided_in_this_method": false}, "notes_on_the_results": {"notes": ["The valence top is in the minority spin, and the conduction bottom in the other.", "The remaining notes are on the crystal's structure and ground state.", "The magnetic order is undecided, since the lowest states are too close to rank with confidence."]}, "run_times": {"this_property": ["HSE06 single point with band energies (15 atoms, 3×3×3 k-mesh, bands at 3 k-points, spin-polarised): 35 s on 16 vCPUs (Intel Xeon)."]}}